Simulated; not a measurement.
{"series": "Ir(PF3)* → Ir* + PF3*, on the clean faces of conductors", "what_changes": "the face", "about": "These values are gathered from the members' own records, and the series may have further members that aren't given here. A pair of members is compared in the methods that have both. The methods disagree on it if two put it in opposite orders, each by more than any stated margin, and it's otherwise too close to tell if one is within that margin. Signs are counted likewise. A percentage is null where the mean size is within the margin. Agreement between methods doesn't show that they're right.", "quantities": [{"quantity": "the reaction's energy, in eV", "methods_and_checks": ["Plane-wave PAW DFT. rev-vdW-DF2 made the structures and vibrations, from starts that learned potentials proposed, and r²SCAN+rVV10, optB88-vdW and RPBE are single points on those structures. optB88-vdW is close kin to rev-vdW-DF2, so their agreement shows little, and RPBE has no dispersion, so it binds large fragments too weakly. A star marks what is adsorbed. Each fragment is alone in its cell on a clean face, where a film that grows is crowded and rough. Energies are electronic, with no zero-point energy unless they say so. Against 9 binding energies of H, O and small molecules on Ru, Rh and Ir, derived from measurements, the mean absolute error was 0.33 eV (29% of the mean size) in rev-vdW-DF2, 0.49 (43%) in r²SCAN+rVV10, 0.33 (29%) in optB88-vdW and 0.29 (25%) in RPBE. In rev-vdW-DF2, all of them were too strong. RPBE's error is mostly that of NH₃ and two alkanes, which it binds too weakly or not at all. In rev-vdW-DF2, 7 differences between them of over 0.2 eV (0.61 on average) were 25% off, and 100% had the right sign. So rev-vdW-DF2 missed our pass mark (0.2 eV and 25%, with differences under 50% off and 85% right in sign). Trends between faces are barely tested. No measured case had a halogen, a precursor or a large ligand, or was on Mo or a compound. In all 26 whole reactions that were checked against tabulated enthalpies (of metal halides, carbonyls and RuO₄), all four methods put the way from the gaseous precursor to the film too far uphill, by a mean 1.6 to 1.9 eV a molecule (47% to 57% of the mean size). Their spread doesn't show this error, and how it's shared among the steps is unknown."], "members": [{"member": "Ir(111)", "rev-vdW-DF2": -0.04, "r²SCAN+rVV10": -0.12, "optB88-vdW": -0.03, "RPBE": 0.21}, {"member": "IrAl(110)", "rev-vdW-DF2": 0.05, "r²SCAN+rVV10": -0.02, "optB88-vdW": 0.08, "RPBE": 0.13}, {"member": "IrSi(011)", "rev-vdW-DF2": 0.9, "r²SCAN+rVV10": 1.0, "optB88-vdW": 0.87, "RPBE": 1.01}], "agreement": {"margin": 0.05, "all methods but RPBE": {"on_each_member's_sign": {"agree": 1, "disagree": 0, "too_close_to_tell": 2}, "on_each_pair's_order": {"agree": 3, "disagree": 0}}, "all methods": {"on_each_member's_sign": {"agree": 1, "disagree": 1, "too_close_to_tell": 1}, "on_each_pair's_order": {"agree": 2, "disagree": 1}}, "r²SCAN+rVV10 against rev-vdW-DF2": {"on_each_member's_sign": {"agree": 1, "disagree": 0, "too_close_to_tell": 2}, "on_each_pair's_order": {"agree": 3, "disagree": 0}, "mean_difference": -0.0167, "mean_absolute_difference_as_percent_of_the_mean_size": 25.3, "mean_absolute_difference_in_changes_between_members_as_percent_of_their_mean_size": 19.1}, "optB88-vdW against rev-vdW-DF2": {"on_each_member's_sign": {"agree": 1, "disagree": 0, "too_close_to_tell": 2}, "on_each_pair's_order": {"agree": 3, "disagree": 0}, "mean_difference": 0.00333, "mean_absolute_difference_as_percent_of_the_mean_size": 7.1, "mean_absolute_difference_in_changes_between_members_as_percent_of_their_mean_size": 6.4}, "RPBE against rev-vdW-DF2": {"on_each_member's_sign": {"agree": 1, "disagree": 0, "too_close_to_tell": 2}, "on_each_pair's_order": {"agree": 2, "disagree": 1}, "mean_difference": 0.147, "mean_absolute_difference_as_percent_of_the_mean_size": 44.4, "mean_absolute_difference_in_changes_between_members_as_percent_of_their_mean_size": 18.1}}}, {"quantity": "the barrier, as the rise from the reactants to the highest of them, the top and the products, in eV", "methods_and_checks": ["Plane-wave PAW DFT. rev-vdW-DF2 made the structures and vibrations, from starts that learned potentials proposed, and r²SCAN+rVV10, optB88-vdW and RPBE are single points on those structures. optB88-vdW is close kin to rev-vdW-DF2, so their agreement shows little, and RPBE has no dispersion, so it binds large fragments too weakly. A star marks what is adsorbed. Each fragment is alone in its cell on a clean face, where a film that grows is crowded and rough. Energies are electronic, with no zero-point energy unless they say so. Against 15 barriers of small molecules on Ru, Rh, Ir and NiAl, derived from measurements (three are those of functionals that match molecular beams, one of them RPBE), the mean absolute error was 0.41 eV (46% of the mean size) in rev-vdW-DF2, 0.50 (55%) in r²SCAN+rVV10, 0.35 (39%) in optB88-vdW and 0.16 (18%) in RPBE. On average rev-vdW-DF2 put the 7 from the gas 0.56 eV (77%) too low, the 5 splittings on the surface 0.29 eV (31%) too low and the 3 recombinations 0.28 eV (22%) too high. In rev-vdW-DF2, 29 differences between them of over 0.2 eV (0.87 on average) were 58% off, and 86% had the right sign. So rev-vdW-DF2 missed our pass mark (0.2 eV and 25%, with differences under 50% off and 85% right in sign). RPBE met it. Trends between faces are barely tested. No measured case had a halogen, a precursor or a large ligand, or was on Mo or a silicide. In all 26 whole reactions that were checked against tabulated enthalpies (of metal halides, carbonyls and RuO₄), all four methods put the way from the gaseous precursor to the film too far uphill, by a mean 1.6 to 1.9 eV a molecule (47% to 57% of the mean size). Their spread doesn't show this error, and how it's shared among the steps is unknown."], "members": [{"member": "Ir(111)", "rev-vdW-DF2": 0.57, "r²SCAN+rVV10": 0.53, "optB88-vdW": 0.57, "RPBE": 0.82}, {"member": "IrAl(110)", "note": "On the lowest proposed path DFT found no saddle, and its start relaxed straight to the products. ", "rev-vdW-DF2": 1.09, "r²SCAN+rVV10": 1.16, "optB88-vdW": 1.12, "RPBE": 1.23}, {"member": "IrSi(011)", "rev-vdW-DF2": 1.81, "r²SCAN+rVV10": 1.99, "optB88-vdW": 1.79, "RPBE": 2.06}], "agreement": {"margin": 0.05, "all methods but RPBE": {"on_each_member's_sign": {"agree": 3, "disagree": 0}, "on_each_pair's_order": {"agree": 3, "disagree": 0}}, "all methods": {"on_each_member's_sign": {"agree": 3, "disagree": 0}, "on_each_pair's_order": {"agree": 3, "disagree": 0}}, "r²SCAN+rVV10 against rev-vdW-DF2": {"on_each_member's_sign": {"agree": 3, "disagree": 0}, "on_each_pair's_order": {"agree": 3, "disagree": 0}, "mean_difference": 0.07, "mean_absolute_difference_as_percent_of_the_mean_size": 8.4, "mean_absolute_difference_in_changes_between_members_as_percent_of_their_mean_size": 17.7}, "optB88-vdW against rev-vdW-DF2": {"on_each_member's_sign": {"agree": 3, "disagree": 0}, "on_each_pair's_order": {"agree": 3, "disagree": 0}, "mean_difference": 0.00333, "mean_absolute_difference_as_percent_of_the_mean_size": 1.4, "mean_absolute_difference_in_changes_between_members_as_percent_of_their_mean_size": 4.0}, "RPBE against rev-vdW-DF2": {"on_each_member's_sign": {"agree": 3, "disagree": 0}, "on_each_pair's_order": {"agree": 3, "disagree": 0}, "mean_difference": 0.213, "mean_absolute_difference_as_percent_of_the_mean_size": 18.4, "mean_absolute_difference_in_changes_between_members_as_percent_of_their_mean_size": 8.9}}}]}